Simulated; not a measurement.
{"formula": "Mg2Au2Ga3", "space_group": "C2/m", "property": "relaxed structure and formation energy", "method": {"name": "r²SCAN", "program": "our DFT code", "known_error": "On alloys and other crystals with few anions or none in our tests, it missed measured formation enthalpies by 0.05 eV per atom and volumes by 1.5% on average. Its competing phases and elements may have used any of our builds. Put on one zero, their energies agreed within 0.13 meV per atom in nine of ten, but about one magnetic run in fifty ended in another state."}, "notes": ["A learned potential took the relaxation's first steps, and DFT finished it. No distortion of lower symmetry was looked for, except any that an order of spins or orbitals brings, so the crystal may be unstable against one.", "The values with spin–orbit coupling rest on a further run, with no atom moved. All the others leave it out. In our tests on six compounds, our DFT code and VASP differed by 0.01 eV per atom on average in the coupling's effect on the formation energy.", "The hull is built from a list of measured and predicted phases of these elements, in the same method. Most of those were relaxed by a learned potential and then loosely by DFT, which in a few left the potential's cell as it was.", "In our tests the cohesive energies of 22 transition metals missed by 0.4 eV per atom on average, and a compound carries its elements' errors in proportion.", "The states at the Fermi level are averaged over about 0.1 eV.", "A label such as Ga1 counts that element's sites, in the structure's order.", "The formation energy is relative to hcp Mg, fcc Au and α-Ga.", "Our list of phases has no other structure of this formula, so none was compared."], "structure": {"cell": {"a": 9.62, "b": 4.175, "c": 6.896, "beta": 112.9}, "sites": [["Mg", "4i", 0.3422, 0, 0.1955], ["Au", "4i", 0.356, 0, 0.7816], ["Ga", "2a", 0, 0, 0], ["Ga", "4i", 0.1115, 0, 0.4457]], "relaxed_in": "r²SCAN", "before_relaxation": {"source": "a calculated one from the Alexandria database", "space_group": "C2/m", "cell": {"a": 9.475, "b": 4.172, "c": 7.158, "beta": 108.95}, "sites": [["Mg", "4i", 0.3399, 0, 0.1832], ["Au", "4i", 0.3533, 0, 0.7772], ["Ga", "2a", 0, 0, 0], ["Ga", "4i", 0.1171, 0, 0.4479]]}}, "values": {"formation_energy_eV_per_atom": -0.315, "energy_above_hull_meV_per_atom": 67, "cohesive_energy_eV_per_atom": 3.0, "band_gap_eV": 0.0, "states_at_fermi_level_per_eV_per_atom": 0.26, "unenhanced_sommerfeld_coefficient_mJ_per_K2_per_mol_of_atoms": 0.62, "density_g_per_cm3": 8.48, "volume_Å3_per_atom": 18.23, "magnetic_order": "none", "formation_energy_with_spin_orbit_eV_per_atom": -0.333, "band_gap_with_spin_orbit_eV": 0.0, "states_at_fermi_level_with_spin_orbit_per_eV_per_atom": 0.27, "dimensions_of_bonding": 3, "is_polar": false, "nearest_neighbours_Å": {"Ga–Ga": 2.53, "Au–Ga": 2.58, "Mg–Au": 2.85}, "neighbours": {"Mg": "4 Au (1 at 2.85, 2 at 2.87 and 1 at 2.91 Å), 8 Ga at 3.03 to 3.30 Å and 2 Mg at 3.33 Å", "Au": "5 Ga (1 at 2.58, 2 at 2.63 and 2 at 2.70 Å) and 4 Mg (1 at 2.85, 2 at 2.87 and 1 at 2.91 Å)", "Ga1": "4 Au at 2.63 Å, 2 Ga at 2.83 Å and 6 Mg (2 at 3.03 and 4 at 3.17 Å)", "Ga2": "2 Ga at 2.53 and 2.83 Å, 3 Au (1 at 2.58 and 2 at 2.70 Å) and 5 Mg (2 at 3.13, 2 at 3.25 and 1 at 3.30 Å) [2 more Ga at 3.24 Å]"}, "shortest_distances_of_other_pairs_Å": {"Au–Au": 3.2}, "lowest_mixture_of_other_formulas": [{"formula": "MgAuGa", "space_group": "P-62m", "share_of_atoms": 0.857, "formation_energy_eV_per_atom": -0.447, "structure_is_from": "the Materials Project"}, {"formula": "Ga", "share_of_atoms": 0.143}], "energy_above_that_mixture_meV_per_atom": 67}, "notes_on_the_results": {"notes": ["No moments survive from a start with parallel spins."]}, "run_times": {"relaxation_and_ground_state": ["The learned potential PET-MAD, first guess at the structure, which DFT may not use (7 atoms): 13 s on 4 vCPUs (AMD EPYC).", "Our DFT code, r²SCAN single point, 3 runs (7 atoms): from 12 s (72 k-points, spin-polarised) to 21 s (288 k-points, spin-polarised, light settings) on 4 vCPUs (AMD EPYC), summing to 45 s.", "Our DFT code, r²SCAN single point (7 atoms, 720 k-points): 10 s on 16 vCPUs (AMD EPYC).", "Our DFT code, r²SCAN relaxation, 2 runs (7 atoms): 15 s (324 k-points, 7 steps) and 21 s (720 k-points, 6 steps) on 16 vCPUs (AMD EPYC).", "Our DFT code, r²SCAN single point with band energies (7 atoms, 400 k-points, bands at 482 k-points): 11 s on 16 vCPUs (AMD EPYC).", "Our DFT code, r²SCAN single point with density of states (7 atoms, 196 k-points, 1,568-point k-mesh for the density of states): 9 s on 16 vCPUs (AMD EPYC).", "Our DFT code, r²SCAN+SOC single point with density of states (7 atoms, 196 k-points, 1,568-point k-mesh for the density of states): 34 s on 16 vCPUs (AMD EPYC).", "Together these used 31 vCPU-minutes."]}}